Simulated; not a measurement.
{"formula": "CuBSeS", "space_group": "Cc", "property": "point defect", "of": {"defect": "S on Se's site"}, "method": {"name": "r²SCAN supercell at one k-point, searched from several starting structures in PBEsol, corrected for its size, and set against HSE06's band edges", "program": "VASP 6.6.1, with our DFT code for the band edges and the permittivity, and pydefect 0.10.1 for the correction"}, "notes": ["Charges from +2 to −2 were calculated, in a supercell of 64 atoms whose images lie 10.3 Å apart. There, at one mean-value k-point, away from Γ, VASP relaxed 17 defect structures with PBEsol, and then, with r²SCAN, the best at each charge that the defect held. A relaxation stops, often at its first step in the second functional, once it is predicted to gain under 4 meV more in the first or 8 meV in the second, and that gain is counted. One that runs out of steps may have up to 50 meV left. The size correction (after Kumagai and Oba) uses a static permittivity of 9.3 to 9.8 by axis.", "An electron that might trap itself beside it wasn't sought. Only the nearest neighbours are listed, so longer bonds may be left out.", "The remaining notes are on the crystal's structure and ground state.", "r²SCAN puts Cu's and Ag's filled d levels too high, so such a compound's gap is typically 0.6 to 1.1 eV too narrow, and can close."], "caution": "Some of these results are doubtful; see the notes after them.", "structure": {"cell": {"a": 7.272, "b": 7.272, "c": 5.846, "beta": 127.08}, "sites": [["Cu", "4a", 0, 0.137, 0], ["B", "4a", 0.0228, 0.385, 0.5011], ["Se", "4a", 0.165, 0.1479, 0.7502], ["S", "4a", 0.1161, 0.4019, 0.2516]], "relaxed_in": "r²SCAN", "starting_structure": "a calculated one from the Open Quantum Materials Database"}, "values": {"host_band_gap_eV": 2.37, "stable_charges": [0], "transition_levels": [], "formation_energy_with_fermi_level_at_valence_band_top_eV": {"0": -0.04, "-1": 2.85, "-2": 5.08}, "formation_energy_with_fermi_level_in_mid_gap_eV": -0.04, "growth_for_these_energies": {"favours_the_defect": "most", "chemical_potentials_from_elements_at_0_K_eV": {"S": -0.58, "Se": -0.17}, "in_equilibrium_with": ["the phases into which the crystal would decompose, in its place", "solid BS from our own calculations", "solid CuBS₂ from the Materials Project", "solid Cu₃BSe₄ from Alexandria"]}}, "ground_state": {"method": "r²SCAN", "program": "our DFT code", "energy_above_hull_meV_per_atom": 35, "magnetic_order": "none"}, "notes_on_the_results": {"notes": ["Aligned by the mean electrostatic potential, HSE06's valence-band top lies 0.62 eV below r²SCAN's, and its conduction-band bottom 0.09 eV above r²SCAN's, whose gap is 1.66 eV with the supercell's settings. Unless it is said below, a deep level stays put while those edges move, so its depth changes by that edge's shift.", "The defect is neutral at every Fermi level, with no level in the gap. No negative state was found to be stable in the gap (though the crossing (0/−2) lies only 0.19 eV inside the conduction band).", "At a charge of 0, it has 2 B at 1.97 Å and 2 Cu at 2.29 Å, where Se had 2 B at 2.09 Å and 2 Cu at 2.39 Å.", "At a charge of −2 it or the atoms near it can rearrange, but the best such structure that was found misses being stable by 0.38 eV where it comes nearest: it has 1 B at 1.84 Å and 2 Cu at 2.25 Å, where Se had 2 B at 2.09 Å and 2 Cu at 2.39 Å (of which 1 B is now 3.28 Å away), and one B atom has moved 1.1 Å away from the defect's site.", "These energies put the crystal 35 meV per atom above its competing phases of other formulas, so it is taken as level with them, which narrows the chemical potentials' range or fixes them.", "When neutral it costs about nothing, so it mixes freely with the host."], "on_the_method": {"known_error": "This sort of defect wasn't checked systematically, but donors' levels deeper than 0.1 eV were 0.4 eV from measured ones on average, and anion vacancies' 0.6 eV; formation energies were 0.5 eV off for Schottky and Frenkel pairs, nearly all in halides, and a like calculation of neutral oxygen vacancies was 0.8 eV off."}}, "run_times": {"this_property": ["Our DFT code, r²SCAN single point (8 atoms, 75 k-points): 12 s on 4 vCPUs (AMD EPYC).", "Our DFT code, HSE06 single point with band energies (8 atoms, 75 k-points, bands at 2 k-points): 49 s on 16 vCPUs (AMD EPYC).", "Our DFT code, r²SCAN single point with band energies (8 atoms, 150 k-points, bands at 4 k-points): 15 s on 4 vCPUs (AMD EPYC).", "Our DFT code, r²SCAN DFPT Γ-point phonons, permittivity and Born charges with their ground state (8 atoms, 120 k-points, further k-points of its own for the field's response): 44 s on 16 vCPUs (AMD EPYC).", "pydefect, finite-size charge corrections, 15 runs: 2 to 4 s each on 4 vCPUs, summing to 34 s.", "Its runs, timed or not, include those on the perfect crystal, and any on an element, but not those behind its hull of competing phases."]}}